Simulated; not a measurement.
{"formula": "Ba6Ag5Ge", "space_group": "Immm", "property": "electric field gradients and quadrupole couplings", "method": {"name": "r²SCAN", "program": "dft", "known_error": "In our tests on 74 crystals, 83 quadrupole couplings of various elements lay typically 10% from the measured ones, and within 25% four times in five, though small ones can be far off."}, "notes": ["The gradients are for atoms at rest. Vzz is the tensor's principal value of largest size. A coupling is the size of eQVzz/h, for the isotope's tabulated quadrupole moment Q (Stone, IAEA, INDC(NDS)-0833, 2021). A site's number counts its element's sites in the structure's order."], "caution": "Some of these results are doubtful; see the notes after them.", "values": {"sites": {"Ba1": {"Vzz_1e21_V_per_m2": 5.23, "asymmetry": 0.55, "Vzz_axis": "along c", "isotope": "137Ba", "quadrupole_coupling_size_MHz": 29.8, "highest_NQR_line_MHz": 15.6}, "Ba2": {"Vzz_1e21_V_per_m2": -5.17, "asymmetry": 0.11, "Vzz_axis": "along its bonds to Ag and Ge", "isotope": "137Ba", "quadrupole_coupling_size_MHz": 29.5, "highest_NQR_line_MHz": 14.8}, "Ag1": {"Vzz_1e21_V_per_m2": -1.33, "asymmetry": 0.96}, "Ag2": {"Vzz_1e21_V_per_m2": 1.5, "asymmetry": 0.09}, "Ag3": {"Vzz_1e21_V_per_m2": -1.09, "asymmetry": 0.31}, "Ge": {"Vzz_1e21_V_per_m2": 2.53, "asymmetry": 0.69, "isotope": "73Ge", "quadrupole_coupling_size_MHz": 12.0, "highest_NQR_line_MHz": 1.92}}}, "structure": {"cell": {"a": 5.736, "b": 8.209, "c": 17.246}, "sites": [["Ba", "4g", 0, 0.2604, 0], ["Ba", "8l", 0, 0.2447, 0.3384], ["Ag", "2b", 0, 0.5, 0.5], ["Ag", "4i", 0, 0, 0.1669], ["Ag", "4j", 0.5, 0, 0.3264], ["Ge", "2c", 0.5, 0.5, 0]], "relaxed_in": "r²SCAN", "starting_structure": "a calculated one from the Alexandria database"}, "ground_state": {"method": "r²SCAN", "program": "dft", "energy_above_hull_meV_per_atom": 59, "magnetic_order": "none"}, "notes_on_the_results": {"notes": ["At Ag1, Ag2, Ag3 and Ge, a coarser mesh of k-points may change the gradient by up to a quarter, or by 0.04 × 10²¹ V/m² where it is small.", "Where the asymmetry is near 1, Vzz's sign and axis say little."]}, "run_times": {"this_property": ["r²SCAN single point with electric field gradients, 2 runs (12 atoms): 9 s (240 k-points) and 19 s (480 k-points) on 16 vCPUs (AMD EPYC)."]}}